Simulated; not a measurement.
{"formula": "HfZr12Al3", "space_group": "P4/mmm", "property": "relaxed structure and formation energy", "method": {"name": "r²SCAN", "program": "dft", "known_error": "On alloys and other crystals with few anions or none in our tests, it missed measured formation enthalpies by 0.05 eV per atom and volumes by 1.5% on average. Its competing phases and elements may have used any of our builds. Put on one zero, their energies agreed within 0.13 meV per atom in nine of ten, but about one magnetic run in fifty ended in another state."}, "notes": ["A learned potential took the relaxation's first steps, and DFT finished it. No distortion of lower symmetry was looked for, except any that an order of spins or orbitals brings, so the crystal may be unstable against one.", "The values with spin–orbit coupling rest on a further run, with no atom moved. All the others leave it out.", "The hull is built from a list of measured and predicted phases of these elements, in the same method. Most of those were relaxed by a learned potential and then loosely by DFT, which in a few left the potential's cell as it was.", "In our tests the cohesive energies of 22 transition metals missed by 0.4 eV per atom on average, and a compound carries its elements' errors in proportion.", "The states at the Fermi level are averaged over about 0.1 eV.", "A label such as Zr1 counts that element's sites, in the structure's order.", "The formation energy is relative to hcp Hf, ω-Zr (lower in r²SCAN than its usual form) and fcc Al.", "Our list of phases has no other structure of this formula, so none was compared."], "values": {"formation_energy_eV_per_atom": -0.204, "energy_above_hull_meV_per_atom": 34, "cohesive_energy_eV_per_atom": 5.54, "band_gap_eV": 0.0, "states_at_fermi_level_per_eV_per_atom": 0.97, "unenhanced_sommerfeld_coefficient_mJ_per_K2_per_mol_of_atoms": 2.28, "density_g_per_cm3": 6.51, "volume_Å3_per_atom": 21.58, "magnetic_order": "none", "formation_energy_with_spin_orbit_eV_per_atom": -0.205, "band_gap_with_spin_orbit_eV": 0.0, "states_at_fermi_level_with_spin_orbit_per_eV_per_atom": 0.96, "dimensions_of_bonding": 3, "is_polar": false, "nearest_neighbours_Å": {"Zr–Al": 3.09, "Zr–Zr": 3.09, "Hf–Zr": 3.12}, "neighbours": {"Hf": "12 Zr (4 at 3.12 and 8 at 3.19 Å) [cuboctahedron]", "Zr1": "4 Hf at 3.12 Å and 8 Zr at 3.19 Å [cuboctahedron]", "Zr2, Zr3 and Zr5": "8 Zr at 3.09 to 3.14 Å and 4 Al at 3.09 to 3.12 Å [cuboctahedron]", "Zr4": "2 Al at 3.11 Å, 8 Zr (4 at 3.12, 2 at 3.14 and 2 at 3.19 Å) and 2 Hf at 3.19 Å [cuboctahedron]", "Al1 and Al2": "12 Zr at 3.09 to 3.12 Å [cuboctahedron]"}, "lowest_mixture_of_other_formulas": [{"formula": "Zr3Al", "space_group": "Pm-3m", "share_of_atoms": 0.75, "formation_energy_eV_per_atom": -0.309, "structure_is_from": "the Materials Project"}, {"formula": "HfZr2", "space_group": "P6/mmm", "share_of_atoms": 0.188, "formation_energy_eV_per_atom": -0.03, "structure_is_from": "OQMD"}, {"formula": "Zr", "share_of_atoms": 0.062}], "energy_above_that_mixture_meV_per_atom": 34}, "structure": {"cell": {"a": 4.411, "c": 17.739}, "sites": [["Hf", "1a", 0, 0, 0], ["Zr", "1c", 0.5, 0.5, 0], ["Zr", "1d", 0.5, 0.5, 0.5], ["Zr", "2h", 0.5, 0.5, 0.256], ["Zr", "4i", 0, 0.5, 0.1302], ["Zr", "4i", 0, 0.5, 0.3776], ["Al", "1b", 0, 0, 0.5], ["Al", "2g", 0, 0, 0.2541]], "relaxed_in": "r²SCAN", "before_relaxation": {"source": "a calculated one from the Alexandria database", "space_group": "P4/mmm", "cell": {"a": 4.421, "c": 17.697}, "sites": [["Hf", "1a", 0, 0, 0], ["Zr", "1c", 0.5, 0.5, 0], ["Zr", "1d", 0.5, 0.5, 0.5], ["Zr", "2h", 0.5, 0.5, 0.2551], ["Zr", "4i", 0, 0.5, 0.1296], ["Zr", "4i", 0, 0.5, 0.3775], ["Al", "1b", 0, 0, 0.5], ["Al", "2g", 0, 0, 0.2537]]}}, "notes_on_the_results": {"notes": ["The relaxed crystal is itself among the listed phases, one from Alexandria.", "No lower state came from starting with parallel or opposed spins."]}, "run_times": {"relaxation_and_ground_state": ["The learned potential PET-MAD, first guess at the structure, which DFT may not use (16 atoms): 11 s on 4 vCPUs (AMD EPYC).", "r²SCAN single point, 19 runs (16 atoms): from 24 s (98 k-points, light settings) to 93 s (98 k-points, spin-polarised, light settings) on 4 vCPUs, summing to 14 min.", "r²SCAN single point, 4 runs (16 atoms): from 11 s (98 k-points, spin-polarised, light settings) to 19 s (676 k-points) on 16 vCPUs (AMD EPYC), summing to 56 s.", "r²SCAN relaxation (16 atoms, 128 k-points, 6 steps): 15 s on 16 vCPUs (AMD EPYC).", "r²SCAN single point with band energies (16 atoms, 243 k-points, bands at 100 k-points): 18 s on 16 vCPUs (AMD EPYC).", "r²SCAN single point with density of states (16 atoms, 50 k-points, 400-point k-mesh for the density of states): 10 s on 16 vCPUs (AMD EPYC).", "r²SCAN+SOC single point with density of states (16 atoms, 50 k-points, 400-point k-mesh for the density of states): 33 s on 16 vCPUs (AMD EPYC).", "Together these used 94 vCPU-minutes."]}}